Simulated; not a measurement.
{"formula": "CaFeO2Br", "space_group": "C2/m", "property": "magnetic ground state among collinear orders", "method": {"name": "r²SCAN+U (U = 2.5 eV on Fe)", "program": "dft", "known_error": "On oxides and halides with a U in our tests, it told rightly whether a magnet has a net moment or is an antiferromagnet in 158 of 184, missed measured ordered moments by 0.3 μB on average, and gave an order to 10 of 11 that really have none. Its competing phases and elements may have used any of our builds. Put on one zero, their energies agreed within 0.13 meV per atom in nine of ten, but about one magnetic run in fifty ended in another state."}, "notes": ["The moments are spins alone, and a site's is that within a sphere whose radius is about 0.4 of its atom's shortest bond.", "A label such as O1 counts that element's sites, in the structure's order.", "In our tests on oxides, the gap in r²SCAN with a U missed measured ones by 0.5 eV on average, and was about as often too wide as too narrow."], "caution": "Some of these results are doubtful; see the notes after them.", "values": {"magnetic_order": "antiferromagnetic", "kind_of_order_is_decided_in_this_method": true, "net_moment_μB_per_formula_unit": 0.0, "site_moments_μB": {"Fe": [3.82, -3.82], "O1": [0.1, -0.1], "O2": [0.05, -0.05]}, "list_of_orders": [{"order": "spins opposed in all of the Fe–Fe pairs at 2.84 Å, half at 2.99 Å, all at 3.85 Å, all at 7.41 Å and none at 8.77 Å", "energy_meV_per_magnetic_atom": -92}, {"order": "the ground state's order (spins opposed in all of the Fe–Fe pairs at 2.84 Å, half at 2.99 Å, all at 3.85 Å, none at 7.41 Å and all at 8.77 Å)", "energy_meV_per_magnetic_atom": -92}, {"order": "spins opposed in all of the Fe–Fe pairs at 2.84 Å, half at 2.99 Å, all at 3.85 Å, none at 7.41 Å and none at 8.77 Å", "energy_meV_per_magnetic_atom": -92}, {"order": "spins opposed in none of the Fe–Fe pairs at 2.84 Å, half at 2.99 Å, all at 3.85 Å, all at 7.41 Å and none at 8.77 Å", "energy_meV_per_magnetic_atom": -79}, {"order": "parallel spins", "energy_meV_per_magnetic_atom": 0}]}, "structure": {"cell": {"a": 10.21, "b": 3.845, "c": 9.024, "beta": 102.97}, "sites": [["Ca", "4i", 0.1057, 0, 0.2796], ["Fe", "4i", 0.3632, 0, 1.0021], ["O", "4i", 0.1824, 0, 0.049], ["O", "4i", 0.4755, 0, 0.8448], ["Br", "4i", 0.1622, 0, 0.6284]], "relaxed_in": "r²SCAN+U (U = 2.5 eV on Fe)", "starting_structure": "a calculated one, made by putting other elements into a structure from the Materials Project or the Crystallography Open Database and relaxing it with the learned potential PET-OMat"}, "ground_state": {"method": "r²SCAN+U", "program": "dft", "energy_above_hull_meV_per_atom": 0}, "notes_on_the_results": {"notes": ["By their coarse meshes of k-points, the list's energies can be several meV off.", "Spins are opposed in all of the Fe–Fe pairs at 2.80 Å and in half at 3.00 Å. The spins form (110) layers 1.0 to 2.6 Å apart, two up and two down. The pairs that O bridges at over 140° are Fe–O–Fe at 3.85 Å (147°), all opposed.", "This is the lowest state found from 14 collinear starts. The list's distances and energies, per Fe, are from rougher runs with fewer k-points, on the structure relaxed from parallel spins. With the two compared states relaxed and with the full k-points, this state lies 101 meV per Fe below parallel spins. The list leaves out further states, from −79 up."]}}